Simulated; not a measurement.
{"formula": "Rb4NaF6", "space_group": "R-3c", "property": "magnetocrystalline anisotropy and orbital moments", "method": {"name": "r²SCAN with spin–orbit coupling, by second variation with a local stand-in for r²SCAN's exchange–correlation kernel in the spins' response", "program": "dft", "known_error": "On 20 ferromagnetic metals in our tests, given their measured structures and orders, it had the measured easy direction for 15 and the anisotropy constant within a factor of two for 10, but another order can reverse its sign."}, "notes": ["These values belong to the calculated collinear order, which may well not be the real one, and another order would have others.", "The finest k-mesh has 864 points, with 230 empty bands and a smearing of 0.1 eV.", "The remaining notes are on the crystal's structure and ground state.", "r²SCAN can give a metal moments that are too large, or that the real one lacks, and can choose the wrong order."], "caution": "The crystal's structure or ground state is in some doubt; see the notes after the results.", "values": {"anisotropy_constant_MJ_per_m3": null}, "structure": {"cell": {"a": 10.479, "c": 13.529}, "sites": [["Rb", "6a", 0, 0, 0.25], ["Rb", "18e", 0.3702, 0, 0.25], ["Na", "6b", 0, 0, 0], ["F", "36f", 0.0201, 0.1862, 0.3991]], "relaxed_in": "r²SCAN", "starting_structure": "a calculated one from the Alexandria database"}, "ground_state": {"method": "r²SCAN", "program": "dft", "energy_above_hull_meV_per_atom": 46, "magnetic_order": "ferromagnetic", "kind_of_order_is_decided_in_this_method": false}, "notes_on_the_results": {"notes": ["None of the figures below is given as a value, since it is an oxide or a halide that comes out as a metal, which is often false and then spoils the anisotropy.", "Spin–orbit coupling is added to the collinear state by second variation. In r²SCAN the spin moments within atomic spheres are F 0.17 μB. The net spin moment gives μ₀M = 0.05 T.", "The easy axis comes out as c. Spins at right angles to it, along a, cost 0.0142 meV per magnetic atom more, so K = 0.064 MJ/m³, to within about 0.019 from the k-points and their smearing.", "Orbital moments within atomic spheres, in second variation, with the spins along c and then along a, and positive where parallel to the atom's spin: F 0.012 and 0.008 μB.", "The remaining notes are on the crystal's structure and ground state.", "The magnetic order is undecided, since the lowest states are too close to rank with confidence.", "The ground state's Fermi level lies less than 0.1 eV below a gap of about 6.8 eV, with 2 holes between them for every 22 atoms. The crystal's carriers and moments are those of holes in its anions' p bands. A functional without exact exchange spreads such holes too far, and so can a hybrid on the same symmetric structure. A real crystal would probably trap them, on single anions or in bonds between two, and not be a magnetic metal."]}, "run_times": {"this_property": ["r²SCAN single point with force-theorem magnetic anisotropy, 2 runs (22 atoms, 108 k-points, spin-polarised): 92 s and 7.0 min (864-point k-mesh for the non-self-consistent bands) on 16 vCPUs (Intel Xeon).", "pymatgen, Ewald sums of magnetic dipoles: 1 s on 4 vCPUs (Intel Xeon).", "Together these used 2.3 vCPU-hours."]}}